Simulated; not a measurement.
{"formula": "Na2CeSc2Se6", "space_group": "C2/m", "property": "band gap", "method": {"name": "HSE06, without phonons or spin–orbit coupling, but for the values that name the coupling", "program": "dft", "known_error": "In our three tests on gaps that end in an empty f level, HSE06 without spin–orbit coupling lay 0 to 1.1 eV above the measured optical gap."}, "notes": ["The change that spin–orbit coupling makes to the gap is from HSE06 made self-consistent with it.", "Coordinates of k are in the reciprocal axes of the conventional cell.", "The remaining notes are on the crystal's structure and ground state.", "r²SCAN leaves the 4f electron of trivalent Ce at the Fermi level, which can make an insulator a metal. A partly filled 4f shell has several states in r²SCAN, and a calculation can end in one that is up to 0.1 eV per atom above the lowest."], "caution": "The crystal's structure or ground state is in some doubt; see the notes after the results.", "values": {"band_gap_eV": 1.92, "gap_type": "indirect", "valence_top_at": "Γ", "conduction_bottom_at": "zone-boundary point k = (0.5, 0.5, −0.5)", "least_direct_gap_eV": 2.03, "least_direct_gap_at": "zone-boundary point k = (0, 0, 0.5)", "band_gap_with_spin_orbit_eV": 1.75, "conduction_bottom_with_spin_orbit_at": "zone-boundary point k = (0, 1, 0.5)", "least_direct_gap_with_spin_orbit_eV": 1.84}, "structure": {"cell": {"a": 6.859, "b": 11.978, "c": 7.225, "beta": 108.27}, "sites": [["Na", "4g", 0, 0.1638, 0], ["Ce", "2c", 0, 0, 0.5], ["Sc", "4h", 0, 0.333, 0.5], ["Se", "4i", 0.2732, 0, 0.276], ["Se", "8j", 0.2454, 0.1731, 0.7234]], "relaxed_in": "r²SCAN+rVV10", "starting_structure": "a calculated one from the Alexandria database"}, "ground_state": {"method": "r²SCAN+rVV10", "program": "dft", "energy_above_hull_meV_per_atom": 55, "band_gap_eV": 1.05, "magnetic_order": "none"}, "notes_on_the_results": {"notes": ["The remaining notes are on the crystal's structure and ground state.", "Its Ce comes out tetravalent, with no moment, which is doubtful in a compound without N, O, F or Cl: in our tests Ce was trivalent in all 30 such compounds that had a gap and a measured structure, though most of their formulas ask for that. So the real crystal, if it exists, may have moments on Ce, and then a narrower gap or none, whatever the method's usual error."]}, "run_times": {"this_property": ["HSE06 single point (11 atoms, 4×4×4 k-mesh): 3.2 min on 16 vCPUs (Intel Xeon).", "r²SCAN+SOC single point with band energies (11 atoms, 3×3×3 k-mesh, with a search for the band edges over many further k-points): 18 s on 16 vCPUs (Intel Xeon).", "HSE06 single point with band energies (11 atoms, 18 k-points, bands at 4 k-points): 84 s on 16 vCPUs (Intel Xeon).", "HSE06+SOC single point with band energies (11 atoms, 18 k-points, bands at 1 k-point): 9.8 min on 16 vCPUs (Intel Xeon).", "r²SCAN single point, 2 runs (11 atoms): 18 s (36 k-points) and 39 s (180 k-points) on 4 vCPUs (Intel Xeon).", "r²SCAN single point with band energies (11 atoms, 36 k-points, bands at 65 k-points): 9 s on 16 vCPUs (Intel Xeon).", "r²SCAN single point with band energies (11 atoms, 36 k-points, bands at 17 k-points): 21 s on 4 vCPUs (Intel Xeon).", "Together these used 4.1 vCPU-hours."]}}